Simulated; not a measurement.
{"title": "Diffusion of K through ScAl, by Al vacancies", "series": ["Guests in ScAl, on the Al site", "K in intermetallic compounds, on a host atom's site"], "method": "Plane-wave PAW DFT in our DFT code, in a neutral periodic cell of the ideal crystal, of fixed size, at 0 K, with no zero-point energy or spin–orbit coupling. The learned potential PET-OMat-S 1.0 proposed starting structures, and gives none of the values. r²SCAN relaxed them with quicker settings: a 2×2×2 k-mesh, a smearing of 0.2 eV, coarser grids, larger cores for a host's late metals, and plane waves that fade out around 390 eV. r²SCAN's energies are single points at those structures, on a 5×5×5 mesh (interpolated from a coarser one) with that cutoff at 390 eV and a search for lower electronic and magnetic states, and are extrapolated from a smearing of 0.1 eV to none. PBEsol, RPBE and optB86b-vdW gave single points on the coarse mesh, with spin only where r²SCAN has moments and with those structures stretched to each one's own lattice, and take r²SCAN's correction for the mesh.", "search": "The potential found 11 forms and tried 68 paths between them. r²SCAN then made 12 relaxations, screened the saddles that could matter by single points, and made 3 climbing-image elastic bands, from bent starts. No saddle's vibrations were calculated. The search allows one vacancy, within 6.1 Å of the guest, and at most one host atom on a wrong site, so it leaves out clusters of vacancies. This is diffusion through the perfect lattice, while in a real film grain boundaries are often much faster.", "definitions": "The migration barrier is the highest saddle of the lowest path found on which the guest can travel without end, over the defect's lowest form. The pair has to travel as a whole, so the vacancy must also get round the guest, or leave it and come back. A binding energy is positive where the two attract. The activation energies are the highest saddle over the lone guest on its site, with and without the cost of making the vacancy, and hold at low temperature while few guests are paired. But where a vacancy costs less than the binding energy, most guests on these sites are paired in equilibrium, so the one with equilibrium vacancies counts from the pair, and equals the migration barrier. Clusters aren't allowed for. A guest that prefers another sort of site has to pay that difference too. A removed host atom goes to a reservoir at either of two limits. Each is where the host meets that pure element (hexagonal close-packed Sc; face-centred cubic Al) or, if that comes first, where the other element's vacancies cost nothing. Each method has its own limits, which are named as in r²SCAN. These are outer bounds, which ignore antisites, the host's other compounds and any that the guest would form. A relaxation volume is by how much the defect would swell a free crystal, and directions are on the conventional cell's three axes.", "known_errors": "Against measurements, the main method's activation energies with equilibrium vacancies, taken at a pure element's chemical potential or midway between the two and not at these records' narrower limits, were 51% off on average (2.25 eV, and at worst 101% too high, for Mo in MoSi₂) for 10 cases in TiC, ZrC, NbC, NiAl, MoSi₂, TiSi₂, CoSi₂ and TiN, and 9 were too high. That misses our mark for the values. The other functionals erred alike. The cell's size and the search's limits explain a part. The rest, which wasn't tested, is probably that real samples are off stoichiometry, and diffuse by clusters of defects or along boundaries. So diffusion in a real film may be many decades faster. The barrier wasn't checked apart from the other terms. In tests, a final mesh 1.6 times as dense moved 9 barriers by 0.01 eV on average (0.4% of their size, and 0.03 eV at most), and 21 vacancies' formation energies by 0.03 eV on average (1.4% of their size, and 0.13 eV at most). Cells of twice the size moved 14 barriers by 0.09 eV on average (3.0% of their size, and 0.39 eV at most), and 12 vacancies' formation energies by 0.07 eV on average (2.3% of their size, and 0.29 eV at most). VASP in our DFT code's place moved 7 barriers by 0.01 eV on average (0.3% of their size, and 0.02 eV at most), and 4 vacancies' formation energies by 0.01 eV on average (0.3% of their size, and 0.02 eV at most). The search can miss a lower path or form. Of 53 routes that a test searched again, twice as hard and with other potentials, 4 ended with a saddle or a resting form over 0.1 eV lower, and 2 with one that much higher, by up to 23% of the barrier. Binding energies are less sure in proportion. The denser mesh moved 7 of them by 0.03 eV on average (9% of their size, and 0.06 eV at most), and the larger cells moved 10 by 0.04 eV (10%, and 0.14 eV at most).", "doubts": ["Some of these results are doubtful; see the notes after them."], "host": {"name": "ScAl", "structure": "CsCl type", "space_group": "Pm-3m (221)", "r²SCAN lattice constants, Å": [3.371, 3.371, 3.371], "r²SCAN bulk modulus, GPa": 81, "supercell": "108 sites, at least 14.3 Å from their images", "formation energy, eV per atom": {"r²SCAN": -0.49, "PBEsol": -0.47, "RPBE": -0.43, "optB86b-vdW": -0.48}, "r²SCAN mean Bader charges, e": {"Sc": 1.28, "Al": -1.28}, "r²SCAN chemical potentials, in eV from the pure elements'": {"Sc-rich": {"Sc": 0.0, "Al": -0.98}, "Al-rich": {"Sc": -0.98, "Al": 0.0}}}, "values": {"vacancy's formation energy, eV": {"against pure Al": {"r²SCAN": 1.44, "PBEsol": 1.51, "RPBE": 1.24, "optB86b-vdW": 1.44}, "Sc-rich": {"r²SCAN": 0.45, "PBEsol": 0.58, "RPBE": 0.38, "optB86b-vdW": 0.49}, "Al-rich": {"r²SCAN": 1.44, "PBEsol": 1.51, "RPBE": 1.24, "optB86b-vdW": 1.44}}, "activation energy with equilibrium vacancies, eV": {"Sc-rich": {"r²SCAN": 2.87, "PBEsol": 2.77, "RPBE": 2.47, "optB86b-vdW": 2.61}, "Al-rich": {"r²SCAN": 3.75, "PBEsol": 3.7, "RPBE": 3.31, "optB86b-vdW": 3.56}}, "binding energy of the lowest pair, eV": {"r²SCAN": 0.56, "PBEsol": 0.5, "RPBE": 0.4, "optB86b-vdW": 0.45}, "activation energy at a fixed concentration of vacancies, eV": {"r²SCAN": 2.31, "PBEsol": 2.19, "RPBE": 2.07, "optB86b-vdW": 2.12}, "r²SCAN binding energy of a pair 5.84 Å apart, partly with the quicker settings, eV": 0.07, "the path's highest hop that moves the guest": {"in which": "an atom of Al moves 3.42 Å and the guest moves 1.62 Å", "its top over the lowest pair, eV": {"r²SCAN": 2.87, "PBEsol": 2.68, "RPBE": 2.47, "optB86b-vdW": 2.57}}, "directions": "That barrier is for travel in all three dimensions.", "agreement": "r²SCAN, PBEsol, RPBE and optB86b-vdW put the migration barrier from 2.47 to 2.87 eV, a spread of 14% of r²SCAN's value."}, "the lowest form, in r²SCAN": {"form": "The guest lies off the sites, 1.68 Å from the nearest. Empty sites: Al (1.7 Å from the guest), Al (1.7 Å from the guest).", "guest's nearest atoms' distances, Å": {"Sc": [2.74, 2.74, 2.74, 2.74]}, "guest's Bader charge, e": 0.49, "guest's Bader volume, Å³": 17.4, "guest's moment, μB": 0.0, "relaxation volume, Å³": 16.1, "atoms around the guest (x y z from it, Å)": "Sc -0.01 -1.94 1.94; Sc -0.01 1.94 1.94; Sc -0.01 1.94 -1.94; Sc -0.01 -1.94 -1.94; Al 1.56 3.40 0.00; Al 1.56 -3.40 0.00; Al 1.57 0.00 3.40; Al 1.57 0.00 -3.40"}, "the highest saddle, in r²SCAN": {"on a hop in which": "an atom of Al moves 3.42 Å and the guest moves 1.62 Å", "guest's nearest atoms' distances, Å": {"Sc": [2.8, 2.8, 2.89, 2.89, 3.37, 3.37, 3.38, 3.38], "Al": [3.16, 3.44, 3.46, 3.47, 3.47]}, "guest's Bader charge, e": 0.45, "guest's Bader volume, Å³": 16.7, "guest's moment, μB": 0.0, "relaxation volume, Å³": 29.2, "atoms around the guest (x y z from it, Å)": "Sc 0.99 1.85 -1.86; Sc 0.99 -1.85 -1.86; Sc 0.89 -1.97 1.92; Sc 0.89 1.97 1.92; Al 2.74 0.00 1.57; Sc -2.38 -1.72 1.65; Sc -2.38 1.72 1.65; Sc -2.38 -1.66 -1.73; Sc -2.38 1.66 -1.73; Al -0.76 0.00 3.36; Al -0.64 0.00 -3.40; Al -0.68 -3.40 -0.07; Al -0.68 3.40 -0.07"}, "path": {"about": "Energies here are r²SCAN's with the quicker settings, over form A, which is the lowest with the final ones. These hops can be repeated without end, and each round advances the guest by 2.38 Å along [1 1 0] on average.", "forms": {"A": {"energy, eV": 0.0, "form": "The guest lies off the sites, 1.68 Å from the nearest. Empty sites: Al (1.7 Å from the guest), Al (1.7 Å from the guest)."}, "B": {"energy, eV": 0.54, "form": "The guest is on a site of Al, 0.08 Å from its centre. Empty site: Al (4.7 Å from the guest)."}}, "hops": [{"from": "A", "to": "B", "in which": "an atom of Al moves 3.42 Å and the guest moves 1.62 Å", "top, eV": 2.81}, {"from": "B", "to": "A", "in which": "an atom of Al moves 3.42 Å and the guest moves 1.62 Å", "top, eV": 2.81}]}, "notes_on_the_results": {"doubts": ["With the highest saddle the whole cell distorts (its far half by 0.11 Å), so that energy may depend much on the cell's size."]}, "run_times": ["r²SCAN relaxation of the perfect supercell, in our DFT code (108 atoms): 83 s on 16 vCPUs (AMD EPYC).", "r²SCAN single points at the full cutoff, on the fine mesh with a search for lower electronic states, and on the coarse mesh, in our DFT code, 6 runs (107 to 108 atoms): 26 to 38 s each on one H100.", "single points in PBEsol, RPBE, optB86b-vdW, in our DFT code, 4 runs (107 to 108 atoms): 11 to 38 s each on one H100.", "relaxations of a reference crystal or molecule in each functional, in our DFT code, 8 runs (1 to 2 atoms): 5 to 22 s each on 8 vCPUs (AMD EPYC, Intel Xeon).", "a search for forms and paths with the learned potential PET-OMat-S 1.0, which only proposes structures (107 atoms): 720 s on 8 vCPUs (AMD EPYC).", "a stretch of the search for the lowest path, which is many r²SCAN relaxations and elastic bands, in our DFT code (107 atoms): 127 s on one H100.", "a search for single sites' forms with the learned potential PET-OMat-S 1.0, which only proposes structures, 2 runs (107 to 108 atoms): 37 to 127 s each on 4 vCPUs (AMD EPYC, Intel Xeon).", "r²SCAN relaxations of one site, in our DFT code, 2 runs (107 to 108 atoms): 72 to 117 s each on 8 vCPUs (AMD EPYC, AMD EPYC 9755)."]}